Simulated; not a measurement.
{"formula": "Sr2GeO4", "space_group": "P2_1/c", "property": "point defect", "of": {"defect": "F on O's site", "site": ["O", "4e", 0.1437, 0.1693, 0.1379]}, "method": {"name": "HSE06 supercell at one k-point, with the atoms relaxed from where r²SCAN left them after a search in PBEsol, and corrected for its size, with r²SCAN's changes of energy in a larger supercell of 252 atoms", "program": "VASP 6.6.1, with our DFT code for the band gap and the permittivities, and pydefect 0.10.1 for the correction", "known_error": "Twenty donors' levels were 0.13 eV from measured ones on average, but the eight deeper than 0.1 eV were 0.3 off and the worst 1.2; those tests had no larger supercell and no relaxation in the hybrid."}, "notes": ["Only the nearest neighbours are listed, so longer bonds may be left out. An element's sites are numbered in the order in which the structure lists them.", "The remaining notes are on the crystal's structure and ground state.", "The gap in r²SCAN is typically 20 to 30% too narrow, by our tests."], "caution": "Some of these results are doubtful; see the notes after them.", "values": {"host_band_gap_eV": 5.52, "stable_charges": [1, -1], "transition_levels": [{"charges": "+1/-1", "above_valence_band_eV": 3.92, "below_conduction_band_eV": 1.6}]}, "structure": {"cell": {"a": 5.843, "b": 7.218, "c": 11.095, "beta": 116.92}, "sites": [["Sr", "4e", 0.0193, 0.0028, 0.3002], ["Sr", "4e", 0.2994, 0.6535, 0.571], ["Ge", "4e", 0.347, 0.217, 0.5821], ["O", "4e", 0.1437, 0.1693, 0.1379], ["O", "4e", 0.2653, 0.1709, 0.9253], ["O", "4e", 0.2754, 0.5176, 0.061], ["O", "4e", 0.3268, 0.7472, 0.3081]], "relaxed_in": "r²SCAN", "starting_structure": "a calculated one from the Materials Project"}, "ground_state": {"method": "r²SCAN", "program": "our DFT code", "energy_above_hull_meV_per_atom": 0, "magnetic_order": "none"}, "notes_on_the_results": {"notes": ["Charges from +1 to −1 were calculated, in a supercell of 112 atoms whose images lie 12.3 Å apart. There, at one mean-value k-point, away from Γ, VASP relaxed 37 defect structures with PBEsol, and then, with r²SCAN, the best at each charge that the defect held. A relaxation stops, often at its first step in the second functional, once it is predicted to gain under 4 meV more in the first or 8 meV in the second, and that gain is counted. One that runs out of steps may have up to 50 meV left. The size correction (after Kumagai and Oba) uses a static permittivity of 11.3 to 13.6 by axis. Each of three sites of O had its own search through the charges. The numbers here are for the site O1, on which the defect costs least in r²SCAN, to within 0.05 eV, at a charge of −1. Of the four sites that O has, only three were calculated.", "VASP then relaxed the perfect cell and three of the defect's structures in HSE06, on the same lattice. The perfect cell's atoms moved by up to 0.03 Å, which gained 0.08 eV, and the defect's structures were given the same moves beforehand. The valence-band top is the perfect cell's highest level, moved by r²SCAN's step from its k-point to the true top, and the gap of 5.5 eV is HSE06's by our DFT code.", "With r²SCAN, VASP also relaxed the states that are stable or nearly so in a larger supercell, of 252 atoms whose images lie 15.6 Å apart, and corrected them likewise. That changed their energies by +0.07 eV at +1, +0.01 eV at 0 and +0.06 eV at −1. HSE06 wasn't run in that cell, and its energies at those charges are given the same changes.", "As the Fermi level rises through the gap, the defect's charge goes from +1 to −1. (+1/−1) lies 3.92 eV above the valence-band top and 1.60 eV below the conduction-band bottom. It takes more than one electron at once (negative U), and there the charge 0 lies 0.56 eV higher.", "Counting from the valence-band top, the study from r²SCAN's energies, in the same gap, has (+1/−1) at 3.86 eV.", "At a charge of +1, it has 4 Sr at 2.46 to 2.78 Å, 1 Ge at 2.84 Å and 2 O at 2.90 to 2.98 Å, where O had 1 Ge at 1.76 Å, 4 Sr at 2.53 to 2.80 Å and 2 O at 2.75 to 3.14 Å, and one Ge atom has moved 0.9 Å away from the defect's site. At a charge of −1, it has 3 Sr at 2.31 to 2.40 Å, 1 Ge at 2.64 Å and 2 O at 2.81 Å, where O had 1 Ge at 1.76 Å, 2 Sr at 2.53 to 2.57 Å and 1 O at 2.75 Å, and lies 0.6 Å off the site, and one O atom has moved 1.2 Å away from the defect's site.", "The defect's own relaxation in HSE06 gained 0.01 eV at +1, 0.01 eV at 0 and 0.01 eV at −1.", "The levels on the other sites are only for information, and are from r²SCAN's energies in the first supercell, counted from HSE06's valence-band top. On O3 it costs 0.20 eV more in mid-gap, and has (+1/−1) at 3.88 eV. On O4 it costs 0.47 eV more in mid-gap, and has (+1/−1) at 3.79 eV.", "HSE06 often makes so wide a gap too narrow, by a few tenths of an eV or, in the widest, by over 2 eV, so levels may lie further from one edge or both than is given, and one just inside the true gap may be missed.", "Another form of this crystal is 1 meV per atom lower, so this one may be unstable to a distortion that this supercell can't hold."]}, "run_times": {"this_property": ["Our DFT code, r²SCAN single point (28 atoms, 24 k-points): 16 s on 4 vCPUs (AMD EPYC).", "Our DFT code, HSE06 single point with band energies (28 atoms, 18 k-points, bands at 7 k-points): 3.9 min on 16 vCPUs (AMD EPYC).", "Our DFT code, r²SCAN single point with band energies (28 atoms, 48 k-points, bands at 4 k-points): 10 s on 16 vCPUs (AMD EPYC).", "Our DFT code, r²SCAN DFPT Γ-point phonons, permittivity and Born charges with their ground state (28 atoms, 24 k-points, further k-points of its own for the field's response): 3.1 min on 4 vCPUs (Intel Xeon 6975P-C).", "pydefect, finite-size charge corrections, 38 runs: 2 to 4 s each on 4 vCPUs, summing to 1.7 min.", "Its runs, timed or not, include those on the perfect crystal, and the semilocal search for the defect's structures."]}}